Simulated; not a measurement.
{"material": "amorphous Sb₁₈Se₈₂", "nominal_atomic_percent": {"Sb": 18.0, "Se": 82.0}, "how_its_cells_were_made": "A learned potential (a NEP) cooled 6 melts of about 100 atoms (starting temperature 1200 K) at 0.7 K/ps, under 0.3 GPa, and another, PET-MAD, annealed them. VASP, in r²SCAN+rVV10 without spin, then relaxed each glass's atoms and volume at 0 K. The melts were cooled under a load, which was chosen to bring six trial glasses near their measured densities. So fast a quench leaves more disorder than a real glass has, and the composition may really crystallise or unmix.", "cell": "Number 3 of 6. One cell's values scatter about the glass's.", "atoms_in_the_cell": {"Sb": 18, "Se": 82}, "structure": {"method": "A learned potential's quench, last relaxed in r²SCAN+rVV10 by our DFT code.", "cubic_cell_side_angstrom": 14.648, "positions_angstrom": {"Sb": [[14.25, 12.17, 13.67], [8.99, 0.47, 6.94], [3.25, 11.93, 0.09], [12.12, 4.39, 1.28], [6.15, 10.88, 7.86], [11.74, 9.66, 6.33], [7.97, 4.1, 11.57], [3.39, 9.99, 10.6], [4.13, 7.83, 7.69], [7.49, 5.94, 6.45], [14.05, 5.29, 5.62], [0.62, 9.33, 7.94], [8.58, 0.53, 10.84], [1.35, 3.75, 1.4], [11.63, 12.73, 7.99], [4.02, 13.9, 9.13], [12.27, 9.79, 11.54], [4.01, 3.03, 10.18]], "Se": [[4.77, 4.77, 2.03], [10.78, 4.5, 13.62], [10.24, 12.34, 4.45], [13.53, 6.21, 10.54], [12.66, 8.19, 4.36], [6.22, 12.24, 13.24], [1.78, 7.98, 9.92], [6.11, 8.01, 5.92], [13.02, 13.89, 1.88], [13.38, 14.25, 4.15], [13.97, 10.98, 5.59], [12.91, 8.2, 8.17], [13.73, 6.49, 1.49], [12.29, 10.48, 14.01], [6.11, 9.83, 13.25], [12.22, 13.22, 10.53], [7.0, 13.08, 0.64], [7.78, 2.68, 1.72], [11.18, 0.8, 13.98], [11.84, 4.53, 10.36], [4.6, 10.4, 1.77], [7.63, 2.56, 4.12], [1.46, 9.05, 3.35], [3.13, 4.25, 7.96], [9.04, 2.81, 9.55], [11.98, 9.81, 2.81], [0.92, 11.45, 1.16], [9.95, 8.94, 1.97], [3.83, 14.05, 1.57], [1.91, 7.63, 5.23], [3.85, 9.2, 13.12], [1.05, 6.08, 0.27], [0.31, 11.55, 9.3], [14.54, 12.74, 7.05], [3.64, 10.39, 7.22], [11.24, 0.71, 10.75], [8.64, 9.01, 3.94], [6.47, 6.11, 13.59], [9.63, 9.63, 12.03], [9.77, 7.02, 7.3], [3.4, 2.4, 4.74], [2.92, 0.2, 5.45], [4.74, 13.56, 4.76], [0.05, 1.51, 4.38], [9.26, 12.35, 0.42], [10.4, 5.05, 4.7], [5.56, 1.34, 9.03], [3.24, 14.38, 11.66], [5.54, 8.6, 9.77], [8.94, 8.76, 8.61], [9.01, 14.34, 4.39], [0.97, 14.22, 11.08], [1.78, 5.35, 4.59], [9.11, 7.74, 10.78], [8.17, 6.8, 0.52], [0.63, 10.57, 11.91], [5.77, 4.91, 10.38], [11.01, 0.55, 1.59], [2.67, 2.4, 14.24], [5.5, 2.69, 1.21], [1.9, 0.49, 0.76], [0.52, 1.37, 9.66], [14.51, 3.92, 7.78], [5.8, 12.28, 10.07], [12.15, 3.95, 8.06], [5.96, 13.41, 6.78], [12.98, 7.41, 12.49], [7.5, 1.93, 12.83], [9.9, 2.55, 4.54], [8.12, 11.29, 4.09], [13.11, 3.3, 4.19], [9.0, 12.93, 8.33], [10.02, 6.74, 13.74], [0.9, 4.75, 11.39], [8.38, 5.92, 4.0], [13.83, 2.83, 0.23], [4.52, 6.3, 0.19], [3.22, 10.57, 3.64], [14.59, 2.74, 11.6], [4.68, 3.56, 6.33], [10.02, 13.38, 13.18], [11.6, 0.48, 7.11]]}}, "density": {"method": "The volume that VASP's r²SCAN+rVV10 gave after the learned potential's quench.", "known_error": "It was about 4% under the measured density in 32 chalcogenide glasses and films.", "g_per_cm3": 4.58}, "thermal_conductivity": {"method": "Calculated by the harmonic theory of Allen and Feldman, in r²SCAN+rVV10 without spin, by our plane-wave PAW DFT code. That relaxed the cell's atoms again at its volume, to 0.003 eV/Å, and found its force constants by perturbation theory, at 300 eV and Γ. They were interpolated to 4×4×4 wavevectors, with the long-ranged forces of the Born charges. A mode's diffusivity sums its couplings to the others by the heat flux, and we gave that sum's delta function a Gaussian's standard deviation of 0.33 meV, which is four spacings of the lower half of the modes. The modes have Bose–Einstein statistics, and the structure is frozen at every temperature. Anharmonicity, the long free paths of sound waves, any electrons' heat and a film's interfaces are left out.", "known_error": "It usually reads low, and it failed its check on changes. For about 35 chalcogenide glasses and films at room temperature, it gave a median of about 0.75 of the measured value, and 0.6 to 1.15 for eight in ten. Most bulk selenides read about 0.7, as did Ge₂Sb₂Te₅, the best-measured film, while one laboratory's films and two Te-rich glasses mostly read high. It followed the changes among bulk Ge–Ga–Se glasses, but among like tellurides it did worse than assuming none. Other temperatures are unchecked, and many such glasses soften or crystallise below 600 K.", "at_300_k_w_per_m_k": 0.138, "along_x_y_and_z_at_300_k_w_per_m_k": [0.129, 0.141, 0.145], "by_temperature_w_per_m_k": {"100 K": 0.129, "150 K": 0.134, "200 K": 0.137, "250 K": 0.138, "300 K": 0.138, "400 K": 0.139, "500 K": 0.139, "600 K": 0.14}}, "run_times": ["r²SCAN+rVV10 relaxation, perturbation theory with a field and Allen–Feldman sums in our DFT code (100 atoms): 1,329 s on 16 vCPUs (AMD EPYC)."]}